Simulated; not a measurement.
{"series": "β-Hydride elimination from nBu in Si(nBu)Z3, in the gas", "what_changes": "the ligand Z, which stays", "about": "These values are gathered from the members' own records, and the series may have further members that aren't given here. A pair of members is compared in the methods that have both. The methods disagree on it if two put it in opposite orders, each by more than any stated margin, and it's otherwise too close to tell if one is within that margin. Signs are counted likewise. A percentage is null where the mean size is within the margin. Agreement between methods doesn't show that they're right.", "quantities": [{"quantity": "the reaction's enthalpy at 298 K, in kJ/mol", "methods_and_checks": ["Single points, in Gaussian bases, on PBE0-D3(BJ) structures, with shared vibrational and spin–orbit terms. CCSD(T) is in a triple-zeta basis, with MP2's correction to quadruple zeta. A member may never have been made. The check that follows covers only the members that are marked as within it. On 16 measured enthalpies of reductive elimination (of H2, CH4, SiH4 or a halogen, mostly from groups 13 and 14), ωB97M-V is off by a mean of 11 kJ/mol (3.7%), and passes the marks that were set beforehand."], "members": [{"member": "SiH3(nBu) (Z = H)", "ωB97M-V": 114.7, "PBE0-D3(BJ)": 126.0, "r²SCAN-D4": 116.9, "ωB97M(2)": 115.3, "CCSD(T)": 110.5}, {"member": "SiMe3(nBu) (Z = Me)", "ωB97M-V": 120.9, "PBE0-D3(BJ)": 130.6, "r²SCAN-D4": 121.6, "ωB97M(2)": 120.9, "CCSD(T)": 117.1}, {"member": "Si(nBu)F3 (Z = F)", "ωB97M-V": 137.0, "PBE0-D3(BJ)": 147.6, "r²SCAN-D4": 139.9, "ωB97M(2)": 135.7, "CCSD(T)": 129.8}, {"member": "Si(nBu)Cl3 (Z = Cl)", "ωB97M-V": 141.4, "PBE0-D3(BJ)": 151.9, "r²SCAN-D4": 142.5, "ωB97M(2)": 142.3, "CCSD(T)": 136.2}, {"member": "Si(nBu)(NMe2)3 (Z = NMe2, dimethylamido)", "ωB97M-V": 122.7, "PBE0-D3(BJ)": 130.1, "r²SCAN-D4": 121.7, "ωB97M(2)": 121.3, "CCSD(T)": 117.5}, {"member": "Si(nBu)(OMe)3 (Z = OMe, methoxo)", "ωB97M-V": 129.9, "PBE0-D3(BJ)": 139.2, "r²SCAN-D4": 130.8, "ωB97M(2)": 128.7, "CCSD(T)": 124.6}], "agreement": {"margin": 4.0, "all methods": {"on_each_member's_sign": {"agree": 6, "disagree": 0}, "on_each_pair's_order": {"agree": 13, "disagree": 0, "too_close_to_tell": 2}}, "PBE0-D3(BJ) against ωB97M-V": {"on_each_member's_sign": {"agree": 6, "disagree": 0}, "on_each_pair's_order": {"agree": 14, "disagree": 0, "too_close_to_tell": 1}, "mean_difference": 9.8, "mean_absolute_difference_as_percent_of_the_mean_size": 7.7, "mean_absolute_difference_in_changes_between_members_as_percent_of_their_mean_size": 12.8}, "r²SCAN-D4 against ωB97M-V": {"on_each_member's_sign": {"agree": 6, "disagree": 0}, "on_each_pair's_order": {"agree": 13, "disagree": 0, "too_close_to_tell": 2}, "mean_difference": 1.13, "mean_absolute_difference_as_percent_of_the_mean_size": 1.1, "mean_absolute_difference_in_changes_between_members_as_percent_of_their_mean_size": 12.8}, "ωB97M(2) against ωB97M-V": {"on_each_member's_sign": {"agree": 6, "disagree": 0}, "on_each_pair's_order": {"agree": 14, "disagree": 0, "too_close_to_tell": 1}, "mean_difference": -0.4, "mean_absolute_difference_as_percent_of_the_mean_size": 0.7, "mean_absolute_difference_in_changes_between_members_as_percent_of_their_mean_size": 9.7}, "CCSD(T) against ωB97M-V": {"on_each_member's_sign": {"agree": 6, "disagree": 0}, "on_each_pair's_order": {"agree": 14, "disagree": 0, "too_close_to_tell": 1}, "mean_difference": -5.15, "mean_absolute_difference_as_percent_of_the_mean_size": 4.0, "mean_absolute_difference_in_changes_between_members_as_percent_of_their_mean_size": 10.7}}}, {"quantity": "the saddle point's enthalpy over the separate reactants at 298 K, in kJ/mol", "methods_and_checks": ["Single points, in Gaussian bases, on PBE0-D3(BJ) structures, with shared vibrational and spin–orbit terms. CCSD(T) is in a triple-zeta basis, with MP2's correction to quadruple zeta. A member may never have been made. The check that follows covers only the members that are marked as within it. A check on 9 measured activation energies (of β-hydride elimination from alkyls of B, Al and Ga, and of the decay of SiH4, Si2H6 and GeH4) missed its marks, as only 5 gave a saddle in PBE0. With ωB97M-V added for such saddles, 9 of the same cases give one, and ωB97M-V is off by a mean of 10 kJ/mol (6.3%), and most on Si2H6, whose saddle lies under its products. Its changes between like molecules are 83% off, and too few are clear for a verdict."], "members": [{"member": "SiH3(nBu) (Z = H)", "ωB97M-V": 309.0, "PBE0-D3(BJ)": 297.8, "r²SCAN-D4": 289.2, "ωB97M(2)": 318.0, "CCSD(T)": 315.9}, {"member": "SiMe3(nBu) (Z = Me)", "ωB97M-V": 358.1, "PBE0-D3(BJ)": 350.9, "r²SCAN-D4": 341.1, "ωB97M(2)": 364.3, "CCSD(T)": 362.2}, {"member": "Si(nBu)F3 (Z = F)", "ωB97M-V": 324.0, "PBE0-D3(BJ)": 318.7, "r²SCAN-D4": 308.1, "ωB97M(2)": 333.1, "CCSD(T)": 337.7}, {"member": "Si(nBu)Cl3 (Z = Cl)", "ωB97M-V": 313.7, "PBE0-D3(BJ)": 306.8, "r²SCAN-D4": 299.0, "ωB97M(2)": 322.4, "CCSD(T)": 323.3}, {"member": "Si(nBu)(NMe2)3 (Z = NMe2, dimethylamido)", "ωB97M-V": 336.0, "PBE0-D3(BJ)": 330.3, "r²SCAN-D4": 320.1, "ωB97M(2)": 339.2, "CCSD(T)": 339.0}, {"member": "Si(nBu)(OMe)3 (Z = OMe, methoxo)", "ωB97M-V": 319.2, "PBE0-D3(BJ)": 311.2, "r²SCAN-D4": 299.7, "ωB97M(2)": 324.1, "CCSD(T)": 325.9}], "agreement": {"margin": 4.0, "all methods": {"on_each_member's_sign": {"agree": 6, "disagree": 0}, "on_each_pair's_order": {"agree": 13, "disagree": 0, "too_close_to_tell": 2}}, "PBE0-D3(BJ) against ωB97M-V": {"on_each_member's_sign": {"agree": 6, "disagree": 0}, "on_each_pair's_order": {"agree": 15, "disagree": 0}, "mean_difference": -7.38, "mean_absolute_difference_as_percent_of_the_mean_size": 2.3, "mean_absolute_difference_in_changes_between_members_as_percent_of_their_mean_size": 11.6}, "r²SCAN-D4 against ωB97M-V": {"on_each_member's_sign": {"agree": 6, "disagree": 0}, "on_each_pair's_order": {"agree": 14, "disagree": 0, "too_close_to_tell": 1}, "mean_difference": -17.1, "mean_absolute_difference_as_percent_of_the_mean_size": 5.2, "mean_absolute_difference_in_changes_between_members_as_percent_of_their_mean_size": 11.8}, "ωB97M(2) against ωB97M-V": {"on_each_member's_sign": {"agree": 6, "disagree": 0}, "on_each_pair's_order": {"agree": 14, "disagree": 0, "too_close_to_tell": 1}, "mean_difference": 6.85, "mean_absolute_difference_as_percent_of_the_mean_size": 2.1, "mean_absolute_difference_in_changes_between_members_as_percent_of_their_mean_size": 14.0}, "CCSD(T) against ωB97M-V": {"on_each_member's_sign": {"agree": 6, "disagree": 0}, "on_each_pair's_order": {"agree": 13, "disagree": 0, "too_close_to_tell": 2}, "mean_difference": 7.33, "mean_absolute_difference_as_percent_of_the_mean_size": 2.2, "mean_absolute_difference_in_changes_between_members_as_percent_of_their_mean_size": 22.1}}}]}